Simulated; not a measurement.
{"formula": "CoRuAlGe", "space_group": "F-43m", "property": "band gap", "method": {"name": "HSE06, without phonons or spin–orbit coupling", "program": "dft", "known_error": "In our tests HSE06 closed several narrow gaps, of up to 0.3 eV, and an optical one of 0.75 eV. A zero can also be false where the real crystal has a lower symmetry."}, "notes": ["An atomic sphere holds only a third to three quarters of a 4d or 5d ion's spin.", "The remaining notes are on the crystal's structure and ground state.", "r²SCAN puts the magnetic metals Cr, Fe and Co too low in energy beside many of their compounds, so one that has been made can seem unstable, most of all where that element is among its competing phases.", "r²SCAN can give a metal moments that are too large, or that the real one lacks, and can choose the wrong order."], "caution": "The crystal's structure or ground state is in some doubt; see the notes after the results.", "structure": {"cell": {"a": 5.848}, "sites": [["Co", "4a", 0, 0, 0], ["Ru", "4b", 0.5, 0.5, 0.5], ["Al", "4c", 0.25, 0.25, 0.25], ["Ge", "4d", 0.75, 0.75, 0.75]], "relaxed_in": "r²SCAN", "starting_structure": "a calculated one from the Alexandria database"}, "values": {"band_gap_eV": 0.0, "sizes_of_the_largest_moments_within_atomic_spheres_μB": {"Co": 1.27, "Ru": 0.16}}, "ground_state": {"method": "r²SCAN", "program": "dft", "energy_above_hull_meV_per_atom": 98, "band_gap_eV": 0.0, "magnetic_order": "antiferromagnetic"}, "notes_on_the_results": {"notes": ["The remaining notes are on the crystal's structure and ground state.", "In its magnetic order, a distortion strains the crystal by up to 0.3%, which is averaged out in the structure that is given."]}, "run_times": {"this_property": ["HSE06 single point with band energies (8 atoms, 245 k-points, bands at 10 k-points, spin-polarised): 34 s on 16 vCPUs (AMD EPYC).", "HSE06 single point (8 atoms, 245 k-points, spin-polarised): 25 s on 16 vCPUs (AMD EPYC).", "Together these used 16 vCPU-minutes."]}}